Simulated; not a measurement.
{"formula": "Sr2AlNbO6", "space_group": "Fm-3m", "property": "point defect", "of": {"defect": "N on O's site"}, "method": {"name": "DD-RSH-CAM supercell at one k-point, with the atoms held where r²SCAN left them after a search in PBEsol, and corrected for its size", "program": "VASP 6.6.1, with our DFT code for the band gap and the permittivities, and pydefect 0.10.1 for the correction", "known_error": "Four deep acceptors' levels were 0.4 to 1.2 eV deeper than measured."}, "notes": ["Charges from +1 to −1 were calculated, in a supercell of 60 atoms whose images lie 9.5 Å apart. There, at one mean-value k-point, away from Γ, VASP relaxed ten defect structures with PBEsol, and then, with r²SCAN, the best at each charge that the defect held. A relaxation stops, often at its first step in the second functional, once it is predicted to gain under 4 meV more in the first or 8 meV in the second, and that gain is counted. One that runs out of steps may have up to 50 meV left. The size correction (after Kumagai and Oba) uses a static permittivity of 26.", "VASP then ran DD-RSH-CAM on three of the defect's structures and on the perfect cell, with the atoms held. Those are the states that were stable in r²SCAN or might become so, and the hybrid hasn't tested any other charge. The valence-band top is the perfect cell's highest level, moved by r²SCAN's step from its k-point to the true top, and the gap of 5.7 eV is DD-RSH-CAM's by our DFT code. DD-RSH-CAM's share of exact exchange falls from 100% at short range to 24% at long range, which is the inverse of the crystal's electronic permittivity, and is half way between at 0.3 Å. Where a band edge is made of d levels whose shell isn't full, DD-RSH-CAM's gap can be far too wide: by 1 to 3 eV in the monoxides from MnO to NiO (Liu et al., 2020, J. Phys.: Condens. Matter 32, 015502). In our tests it is 0.7 eV too wide in TiO₂, whose shell is empty, and in LiCoO₂, whose cobalt has no moment, it is 6.5 eV where HSE06 gives 4.2.", "Each charge's spin was chosen at a k-point that splits degenerate levels, and in PBEsol unless another came close there, so a higher one may be the true one. Only the nearest neighbours are listed, so longer bonds may be left out.", "The remaining notes are on the crystal's structure and ground state.", "In a wide-gap oxide of Ti, V, Nb, Ta, Mo or W, the gap in r²SCAN is typically 0 to 15% below the measured edge of absorption, by our tests."], "caution": "Some of these results are doubtful; see the notes after them.", "values": {"host_band_gap_eV": 5.73, "stable_charges": [1, 0, -1], "transition_levels": [{"charges": "+1/0", "above_valence_band_eV": 2.16, "below_conduction_band_eV": 3.57}, {"charges": "0/-1", "above_valence_band_eV": 2.34, "below_conduction_band_eV": 3.39}]}, "structure": {"cell": {"a": 7.788}, "sites": [["Sr", "8c", 0.25, 0.25, 0.25], ["Al", "4a", 0, 0, 0], ["Nb", "4b", 0.5, 0.5, 0.5], ["O", "24e", 0.2455, 0, 0]], "relaxed_in": "r²SCAN", "starting_structure": "a calculated one from the Materials Cloud three-dimensional crystals database, as copied in the data set Massive Atomic Diversity"}, "ground_state": {"method": "r²SCAN", "program": "our DFT code", "energy_above_hull_meV_per_atom": 0, "magnetic_order": "none"}, "notes_on_the_results": {"notes": ["As the Fermi level rises through the gap, the defect's charge goes from +1 to 0, then −1. (+1/0) lies 2.16 eV above the valence-band top and 3.57 eV below the conduction-band bottom. (0/−1) lies 2.34 eV above the valence-band top and 3.39 eV below the conduction-band bottom.", "Counting from the valence-band top, the study from r²SCAN's energies, in HSE06's gap of 4.5 eV, has (+1/0) at 1.30 eV; (0/−1) at 1.59 eV. That puts (+1/0) 3.22 eV and (0/−1) 2.93 eV below HSE06's conduction-band bottom.", "At a charge of −1, it has 1 Nb at 1.85 Å, 1 Al at 1.92 Å and 4 Sr at 2.75 Å, where O had 1 Al at 1.91 Å, 1 Nb at 1.98 Å and 4 Sr at 2.75 Å. At a charge of 0, with one unpaired electron and 63% of the atoms' spin on one N, it has 1 Al at 1.93 Å, 1 Nb at 2.02 Å and 4 Sr at 2.76 to 2.80 Å, where O had 1 Al at 1.91 Å, 1 Nb at 1.98 Å and 4 Sr at 2.75 Å. At a charge of +1, with two unpaired electrons and 67% of the atoms' spin on one N, it has 1 Al at 1.93 Å, 1 Nb at 2.17 Å and 4 Sr at 2.83 Å, where O had 1 Al at 1.91 Å, 1 Nb at 1.98 Å and 4 Sr at 2.75 Å.", "At a charge of +1, DD-RSH-CAM leaves a force of 1.2 eV/Å, net of any in the perfect cell, on an atom, so that state might gain up to some tenths of an eV by relaxing.", "The charge 0 is stable by only 0.09 eV, which is within this method's error, so it may not be stable at all."]}, "run_times": {"this_property": ["Our DFT code, r²SCAN DFPT permittivity and Born charges with their ground state (10 atoms, 4×4×4 k-mesh, further k-points of its own for the field's response): 11 s on 4 vCPUs (AMD EPYC).", "Our DFT code, RPA@r²SCAN dielectric matrix at one q-point with its ground state (10 atoms, 4 k-points, 1,060 empty bands, 150 eV screening cutoff): 9 s on 16 vCPUs (Intel Xeon).", "Our DFT code, DD-RSH-CAM single point (10 atoms, 4×4×4 k-mesh): 14 s on 16 vCPUs (Intel Xeon).", "Our DFT code, r²SCAN single point (10 atoms, 4×4×4 k-mesh): 4 s on 4 vCPUs (Intel Xeon 6975P-C).", "Our DFT code, HSE06 single point (10 atoms, 4×4×4 k-mesh): 8 s on 16 vCPUs (Intel Xeon).", "Our DFT code, r²SCAN single point with band energies (10 atoms, 6×6×6 k-mesh, bands at 4 k-points): 6 s on 4 vCPUs (Intel Xeon 6975P-C).", "Our DFT code, r²SCAN DFPT Γ-point phonons, permittivity and Born charges with their ground state (10 atoms, 4×4×4 k-mesh, further k-points of its own for the field's response): 24 s on 4 vCPUs (AMD EPYC).", "pydefect, finite-size charge corrections, 11 runs: 2 to 3 s each on 4 vCPUs (AMD EPYC), summing to 23 s.", "Its runs, timed or not, include those on the perfect crystal, and the semilocal search for the defect's structures."]}}